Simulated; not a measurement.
{"formula": "Ba3Cd2Sb4", "space_group": "C2/m", "property": "orbital make-up of the electronic states", "method": {"name": "r²SCAN+rVV10, with Löwdin's projections of the states", "program": "our DFT code", "known_error": "In our tests on 61 crystals, our DFT code and VASP agreed within 0.05 eV on a centre and 1 point on a share nine times in ten, but another choice of orbitals often changes a share by 10 to 60% of itself, and typically moves a centre by 0.1 eV, or by 0.3 for an early metal's d and 0.7 for a metal's p."}, "notes": ["Our DFT code projects the states on free atoms' orbitals, made orthogonal by Löwdin's method, and our own script averages over energy, so counts and shares are approximate.", "A shell's centre is the mean energy of the middle 80% of its filled states, over all its element's atoms, and its marks are the means around their 10% and 90% points. Its count includes its share of the bonds, so a formally empty shell has one too.", "In our tests against measurement (in arXiv:1505.05245 and arXiv:2007.11150), r²SCAN put the d states of Zn and Cd 1.6 to 3.2 eV too high.", "Energies are from the Fermi level, and states are counted down to −17 eV. A shell may have gaps between its marks, so its centre is a mean and needn't be a level. Weight in a distant band can pull a mark far out, and the centre too.", "Densities of states are of both spins, and are converged to about 5%, except beside narrow peaks and in dips. Those at the Fermi level are averaged over about 0.1 eV, so beside a steep edge they take in its tail.", "The rest of the states lies in shells that aren't named, such as most elements' outer s, or in no orbital, as between the atoms. Most metals' empty p shells aren't projected on, so their neighbours' counts and shares take in part of that weight.", "The empty d shell of Ba is projected on for the shares, and not for the counts.", "The d shell of Ba is wide enough to take in part of the neighbours' states, so its weight at the Fermi level can be too high.", "These states are calculated without spin–orbit coupling, which would split Ba 5p and Sb 5p."], "caution": "The crystal's structure or ground state is in some doubt; see the notes after the results.", "values": {"filled_shells": {"Ba 5p": {"electrons_per_atom": 6.0, "centre_eV": -13.74, "lower_mark_eV": -13.9, "upper_mark_eV": -13.4}, "Cd 4d": {"electrons_per_atom": 10.0, "centre_eV": -8.99, "lower_mark_eV": -9.5, "upper_mark_eV": -8.5}, "Sb 5s": {"electrons_per_atom": 1.8, "centre_eV": -8.87, "lower_mark_eV": -10.3, "upper_mark_eV": -6.4}, "Sb 5p": {"electrons_per_atom": 4.5, "centre_eV": -1.95, "lower_mark_eV": -4.6, "upper_mark_eV": -0.7}}, "states_at_the_fermi_level_per_eV_per_atom": 0.11, "mean_states_per_eV_per_atom_in_ranges_from_the_fermi_level": {"−1.5 to 0 eV": 0.57, "−0.3 to 0 eV": 0.14, "0 to 0.3 eV": 0.083, "0 to 1.5 eV": 0.22}, "shares_at_the_fermi_level_percent": {"Sb 5p": 61, "Ba 5d": 29, "Sb 5s": 3, "Cd 4d": 1, "the rest": 6}, "states_at_the_fermi_level_per_eV_per_atom_of_its_element": {"Ba 5d": 0.097, "Cd 4d": 0.003, "Sb 5s": 0.009, "Sb 5p": 0.15}}, "structure": {"cell": {"a": 17.936, "b": 4.878, "c": 7.725, "beta": 112.17}, "sites": [["Ba", "2a", 0, 0, 0], ["Ba", "4i", 0.1426, 0, 0.5911], ["Cd", "4i", 0.3321, 0, 0.0293], ["Sb", "4i", 0.2074, 0, 0.1954], ["Sb", "4i", 0.4974, 0, 0.3152]], "relaxed_in": "r²SCAN+rVV10", "starting_structure": "a measured one from the Crystallography Open Database"}, "ground_state": {"method": "r²SCAN+rVV10", "program": "our DFT code", "energy_above_hull_meV_per_atom": 0, "magnetic_order": "none"}, "notes_on_the_results": {"notes": ["Within 1.5 eV of the Fermi level the density of states, per eV and atom and averaged over about 0.1 eV, is highest (1.12) at −0.90 eV. It stays above half of that from −2.33 to −0.63 eV, which reaches beyond those 1.5 eV. Within 1.5 eV of the Fermi level it is lowest (0.074) at +0.35 eV.", "The remaining notes are on the crystal's structure and ground state.", "The ground state's bands, in r²SCAN+rVV10, touch or overlap only slightly, and that functional can close a real gap."]}, "run_times": {"this_property": ["Our DFT code, r²SCAN+rVV10 single point with density of states, 2 runs (9 atoms, 320 k-points, 1,764-point k-mesh for the density of states): 74 to 91 s each on 16 vCPUs (AMD EPYC).", "Of these, the runs added for the analysis of the shells (methods run: r²SCAN+rVV10) used 20 vCPU-minutes.", "Of these, the runs added for the analysis of the Fermi level (methods run: r²SCAN+rVV10) used 24 vCPU-minutes.", "A calculation may also rest on runs that weren't added for it."]}}